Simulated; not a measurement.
{"formula": "Ti6NbMo2", "space_group": "P-3m1", "property": "optical response and colour of a metal", "method": {"name": "r²SCAN", "program": "dft", "known_error": "In our tests on 21 metals, its reflectance near 633 nm missed the measured one by 4 percentage points in the median, but by 19 to 28 in copper, TiN and AuAl₂, and in an earlier test by 38 in VN."}, "notes": ["The spectrum is that of independent particles, without local fields or spin–orbit coupling. The free electrons' damping isn't calculated, but taken as 0.1 eV. The transitions between bands are smeared by 0.1 eV, and their lifetimes, which would smooth peaks and dips, are left out.", "A reflectance is a flat surface's at normal incidence, and the colour is that of its mirror reflection in daylight. They and ε are means over polarisations. The film is free-standing and has that mean ε, and the sunlight is AM1.5G. The sphere is far smaller than the wavelength, and a value for a range is a mean over photon energy. The dip is the lowest clear local minimum from 390 to 750 nm, and its place is only rough.", "These are the figures of the magnetic order that is given, and can change much with that order. The plasma energy and colour can be far off if the moments are false.", "The lowest plasmon is taken as the first energy at which ε₁ rises through zero with an ε₂ under 2, or under 5 if that zero is sharp. The strongest peak of energy loss can lie far higher. Over 8 eV ε₁ often grazes zero, so the plasmon can be many eV wide, and another zero could have counted. Its energy hasn't been tested against measurement."], "caution": "The crystal's structure or ground state is in some doubt; see the notes after the results.", "values": {"unscreened_plasma_energy_of_free_electrons_eV": 3.72, "least_unscreened_plasma_energy_over_polarisations_eV": 3.4, "polarisation_of_plasmon_and_onset": "across c", "lowest_plasmon_eV": 9.35, "interband_onset_eV": null, "reflectance_percent": {"450 nm": 52, "550 nm": 56, "633 nm": 60, "650 nm": 61}, "permittivity_at_633_nm": {"ε1": -5.6, "ε2": 23}, "dip_in_reflectance": {"wavelength_nm": 400, "reflectance_percent": 52}, "interband_ε2": {"0.5 eV": 121, "0.75 eV": 67, "1 eV": 47, "1.25 eV": 40, "1.5 eV": 34, "2 eV": 22, "3 eV": 17, "5 eV": 13}, "plasmonic_quality_−ε1/ε2_at_633_nm": 0.25, "colour_CIELAB": {"L*": 80, "a*": 2, "b*": 4, "C*": 4}, "sunlight_absorbed_by_an_opaque_piece_percent": 36, "daylight_through_a_10_nm_film_percent": 21, "width_of_hyperbolic_range_eV": 0.0, "absorption_of_a_small_sphere_in_water_um2_per_um3": {"400 to 700 nm": 14, "700 to 1350 nm": 4.2}, "mean_interband_ε2_from_800_to_2500_nm": 55}, "structure": {"cell": {"a": 4.737, "c": 7.746}, "sites": [["Ti", "2c", 0, 0, 0.331], ["Ti", "2d", "1/3", "2/3", 0.1295], ["Ti", "2d", "1/3", "2/3", 0.766], ["Nb", "1a", 0, 0, 0], ["Mo", "2d", "1/3", "2/3", 0.4456]], "relaxed_in": "r²SCAN", "starting_structure": "a calculated one from the Alexandria database"}, "ground_state": {"method": "r²SCAN", "program": "dft", "energy_above_hull_meV_per_atom": 69, "magnetic_order": "ferrimagnetic"}, "notes_on_the_results": {"notes": ["The free electrons' plasma energy is 3.72 eV (3.9 across c and 3.4 along c). The plasmon is given for light polarised across c, where the crystal conducts best. That polarisation's ε₁ first rises through zero at 2.63 eV, but with an ε₂ of 16 that is too damped to count as a plasmon. The lowest zero that is sharp, or has little loss, is the plasmon at 9.35 eV.", "Up to 8 eV, the mean ε₂ of the transitions between bands has a local peak of 4.1 at 7.2 eV. For light polarised across c, the ε₂ of the transitions between bands is already over 1 at 0.3 eV, the lowest energy that is looked at, so no onset is given. A clear window, in which it stays under 1 just above the plasmon, is looked for only where the plasmon lies under 5 eV.", "At 633 nm, depending on the polarisation, it reflects 57% across c and 66% along c, a contrast of 9 points.", "The absorption of a small sphere of it in water has no strong, clear peak between 0.5 and 5 eV, but rises to 41 μm² per μm³ by 5 eV. The sphere's plasmon needs ε₁ near −3.5 and a small ε₂.", "From 2.86 eV to 3.26 eV, ε₁ is negative for one polarisation and positive for another, and that is the widest of several such stretches. But to count as hyperbolic it has to be larger in size than ε₂ in both, and no such range is 0.05 eV wide. Within that stretch it comes nearest at 3.04 eV, where ε is 0.28 + 16i across c and −1.9 + 21i along c.", "The remaining notes are on the crystal's structure and ground state.", "DFT often gives a metal weak moments that the real one lacks, so this one's may not be real."]}, "run_times": {"this_property": ["r²SCAN single point with independent-particle optics (9 atoms, 756 k-points, 151 bands, k·p interpolation between the k-points, spin-polarised): 67 s on 16 vCPUs (AMD EPYC)."]}}